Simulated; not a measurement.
{"formula": "Ti2Ni3Cu2", "space_group": "C2/m", "property": "relaxed structure and formation energy", "method": {"name": "r²SCAN", "program": "dft", "known_error": "On alloys and other crystals with few anions or none in our tests, it missed measured formation enthalpies by 0.05 eV per atom and volumes by 1.5% on average. Its competing phases and elements may have used any of our builds. Put on one zero, their energies agreed within 0.13 meV per atom in nine of ten, but about one magnetic run in fifty ended in another state."}, "notes": ["A learned potential took the relaxation's first steps, and DFT finished it. No distortion of lower symmetry was looked for, except any that an order of spins or orbitals brings, so the crystal may be unstable against one.", "The hull is built from a list of measured and predicted phases of these elements, in the same method. Most of those were relaxed by a learned potential and then loosely by DFT, which in a few left the potential's cell as it was.", "In our tests the cohesive energies of 22 transition metals missed by 0.4 eV per atom on average, and a compound carries its elements' errors in proportion.", "The states at the Fermi level are averaged over about 0.1 eV.", "A label such as Ni1 counts that element's sites, in the structure's order.", "The formation energy is relative to ω-Ti (lower in r²SCAN than its usual form), ferromagnetic fcc Ni and fcc Cu.", "Our list of phases has no other structure of this formula, so none was compared."], "structure": {"cell": {"a": 8.216, "b": 3.551, "c": 5.853, "beta": 96.76}, "sites": [["Ti", "4i", 0.4214, 0, 0.2587], ["Ni", "2a", 0, 0, 0], ["Ni", "4i", 0.2878, 0, 0.8595], ["Cu", "4i", 0.1423, 0, 0.4269]], "relaxed_in": "r²SCAN", "before_relaxation": {"source": "a calculated one from the Alexandria database", "space_group": "C2/m", "cell": {"a": 8.309, "b": 3.594, "c": 5.894, "beta": 96.59}, "sites": [["Ti", "4i", 0.4219, 0, 0.2589], ["Ni", "2a", 0, 0, 0], ["Ni", "4i", 0.2878, 0, 0.8594], ["Cu", "4i", 0.1421, 0, 0.427]]}}, "values": {"formation_energy_eV_per_atom": -0.313, "energy_above_hull_meV_per_atom": 19, "cohesive_energy_eV_per_atom": 4.76, "band_gap_eV": 0.0, "states_at_fermi_level_per_eV_per_atom": 0.44, "unenhanced_sommerfeld_coefficient_mJ_per_K2_per_mol_of_atoms": 1.04, "density_g_per_cm3": 7.81, "volume_Å3_per_atom": 12.11, "magnetic_order": "none", "dimensions_of_bonding": 3, "is_polar": false, "nearest_neighbours_Å": {"Ti–Ni": 2.46, "Ni–Cu": 2.55}, "neighbours": {"Ti": "6 Ni at 2.46 to 2.56 Å, 5 Cu (1 at 2.60, 2 at 2.64 and 2 at 2.65 Å) and 1 Ti at 2.96 Å [cuboctahedron]", "Ni1": "4 Ti at 2.47 Å, 6 Ni (4 at 2.56 and 2 at 2.59 Å) and 2 Cu at 2.63 Å [cuboctahedron]", "Ni2": "4 Ti (1 at 2.46, 2 at 2.51 and 1 at 2.56 Å), 5 Ni (2 at 2.55, 2 at 2.56 and 1 at 2.59 Å) and 3 Cu (2 at 2.55 and 1 at 2.67 Å) [cuboctahedron]", "Cu": "4 Ni (2 at 2.55, 1 at 2.63 and 1 at 2.67 Å), 3 Cu at 2.58 Å and 5 Ti (1 at 2.60, 2 at 2.64 and 2 at 2.65 Å) [cuboctahedron]"}, "lowest_mixture_of_other_formulas": [{"formula": "TiNiCu", "space_group": "I4mm", "share_of_atoms": 0.643, "formation_energy_eV_per_atom": -0.309, "structure_is_from": "the Materials Project"}, {"formula": "TiNi3", "space_group": "P6_3/mmc", "share_of_atoms": 0.286, "formation_energy_eV_per_atom": -0.465, "structure_is_from": "the Materials Project"}, {"formula": "Cu", "share_of_atoms": 0.071}], "energy_above_that_mixture_meV_per_atom": 19}, "notes_on_the_results": {"notes": ["The relaxed crystal is itself among the listed phases, one from Alexandria.", "No lower state came from starting with parallel or opposed spins."]}, "run_times": {"relaxation_and_ground_state": ["The learned potential PET-OMat, first guess at the structure, which DFT may not use (7 atoms): 9 s on 4 vCPUs (AMD EPYC).", "r²SCAN single point, 8 runs (7 atoms): from 11 s (400 k-points, light settings) to 32 s (400 k-points, spin-polarised, light settings) on 4 vCPUs (AMD EPYC), summing to 2.4 min.", "r²SCAN single point, 5 runs: from 10 s (7 atoms, 1,080 k-points) to 20 s (14 atoms, 200 k-points, spin-polarised, light settings) on 16 vCPUs (AMD EPYC), summing to 77 s.", "r²SCAN relaxation (7 atoms, 480 k-points, 7 steps): 10 s on 16 vCPUs (AMD EPYC).", "r²SCAN single point with band energies (7 atoms, 576 k-points, bands at 684 k-points): 14 s on 16 vCPUs (AMD EPYC).", "Together these used 37 vCPU-minutes."]}}